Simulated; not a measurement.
{"formula": "AgCrF7", "space_group": "Pnma", "property": "vacancy", "of": {"defect": "F vacancy", "site": ["F", "4c", 0.1066, 0.25, 0.6357], "charge": 0}, "method": {"name": "r²SCAN supercell, relaxed in a fixed cell", "program": "dft", "known_error": "In 25 pure metals the vacancy's energy was 0.3 eV from the measured one on average and up to 1.1 eV off, and five vacancies other than O's in compounds with a gap were 0.2 to 1.1 eV too low; no alloy or metallic compound was checked, and of magnetic compounds only two oxides, whose O vacancies were 0.3 and 0.9 eV too high."}, "notes": ["It is in an antiferromagnetic supercell of 72 atoms that repeats every 10.3 Å.", "In the compound the chemical potential of F is at most its element's, and wherever it is lower, the vacancy costs less by as much.", "Only the neutral defect was calculated, though in a crystal with a gap a charged one may cost less.", "An element's sites are numbered in the order in which the structure lists them.", "The remaining notes are on the crystal's structure and ground state.", "r²SCAN can choose the wrong magnetic order, or give one to a crystal that really has none."], "caution": "The crystal's structure or ground state is in some doubt; see the notes after the results.", "values": {"formation_energy_with_its_atom_put_in_its_element_eV": 1.27, "the_same_with_no_atom_moved_eV": 2.13, "element_as": "F₂ molecules", "change_of_net_moment_muB": 1.0}, "structure": {"cell": {"a": 7.7, "b": 6.898, "c": 9.876}, "sites": [["Ag", "4c", 0.1489, 0.25, 0.2419], ["Cr", "4c", 0.3062, 0.25, 0.5624], ["F", "4c", 0.1066, 0.25, 0.6357], ["F", "4c", 0.4019, 0.25, 0.1865], ["F", "4c", 0.5144, 0.25, 0.4898], ["F", "8d", 0.1199, 0.5667, 0.1784], ["F", "8d", 0.2418, 0.0711, 0.4425]], "relaxed_in": "r²SCAN", "starting_structure": "a guess, made by putting other elements into another crystal's structure, and relaxing or resizing it with learned potentials"}, "ground_state": {"method": "r²SCAN", "program": "dft", "energy_above_hull_meV_per_atom": 10, "magnetic_order": "antiferromagnetic"}, "notes_on_the_results": {"notes": ["Of the sites that DFT relaxed, the cheapest is F1.", "Relaxing moves the nearest atom, Cr, by 0.14 Å outwards. The distances that shorten by 0.4 Å or more, to under 3.6 Å, are 1 F–F from 3.45 to 2.89 Å, 1 F–F from 3.58 to 3.06 Å, 1 F–F from 4.10 to 3.28 Å and 1 F–F from 4.01 to 3.50 Å. Further out, 2 F move by 0.7 to 0.8 Å.", "The crystal's gap in r²SCAN is 0.66 eV, and the vacancy leaves 2.0 electrons in it, about 0.4 eV above the valence band.", "A learned potential (PET-OMat) gave DFT its first guesses. It also pushed the atoms around this vacancy to look for other minima, and the lowest that it reached in that way led DFT to the form that counts. Such a search can miss a still lower one. Also relaxed: F5, at the same energy (its largest move is F's 1.93 Å and its highest filled level lies about 0.4 eV above the valence band); F4, at the same energy (its largest move is F's 1.81 Å, its shortest new contact is Ag–F at 2.55 Å and its highest filled level lies about 0.4 eV above the valence band); F1 from its first guess, 0.35 eV higher (its largest move is F's 0.33 Å and its highest filled level lies about 0.5 eV above the valence band); F3, 0.40 eV higher; F2 from the undistorted crystal, 0.53 eV higher; F2 from its first guess, 0.65 eV higher.", "The remaining notes are on the crystal's structure and ground state.", "Without a U, the gap in r²SCAN of a compound with moments on an open d shell can be several times too narrow."]}, "run_times": {"this_property": ["The learned potential PET-OMat, relaxations of a supercell with a vacancy (71 atoms, 5 defect positions): 3.2 min on 16 vCPUs (Intel Xeon).", "r²SCAN relaxation in a fixed cell, 13 runs (16 k-points, spin-polarised): from 2.5 min (71 atoms, 6 steps) to 9.2 min (71 atoms, 15 steps) on 16 vCPUs (AMD EPYC), summing to 62 min.", "r²SCAN single point, 21 runs (spin-polarised): from 30 s (36 atoms, 32 k-points) to 5.5 min (71 atoms, 45 k-points) on 16 vCPUs (AMD EPYC), summing to 49 min.", "Together these used 30 vCPU-hours.", "Its runs, timed or not, include those on the perfect crystal, but not any shared ones behind its element's energy."]}}